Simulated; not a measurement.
{"formula": "AgAsSe3F6", "space_group": "C2/m", "property": "orbital make-up of the electronic states", "method": {"name": "r²SCAN+rVV10, with Löwdin's projections of the states", "program": "our DFT code", "known_error": "In our tests on 61 crystals, our DFT code and VASP agreed within 0.05 eV on a centre and 1 point on a share nine times in ten, but another choice of orbitals often changes a share by 10 to 60% of itself, and typically moves a centre by 0.1 eV, or by 0.3 for an early metal's d and 0.7 for a metal's p."}, "notes": ["Our DFT code projects the states on free atoms' orbitals, made orthogonal by Löwdin's method, and our own script averages over energy, so counts and shares are approximate.", "A shell's centre is the mean energy of the middle 80% of its filled states, over all its element's atoms, and its marks are the means around their 10% and 90% points. Its count includes its share of the bonds, so a formally empty shell has one too.", "What a shell has below the lowest energy that is counted, as in the 2s bands of N, O and F, is left out, so its count can be short.", "Energies are from the valence-band top, and states are counted down to −12 eV, or −17 for As 4s. A shell may have gaps between its marks, so its centre is a mean and needn't be a level. Weight in a distant band can pull a mark far out, and the centre too.", "The shares of the highest filled and the lowest empty state are means over any states that are degenerate with them. Those within 0.3 eV can differ, since a flatter band nearby can outweigh that state.", "The rest of the states lies in shells that aren't named, such as most elements' outer s, or in no orbital, as between the atoms. Most metals' empty p shells aren't projected on, so their neighbours' counts and shares take in part of that weight.", "These states are calculated without spin–orbit coupling, which would split Se 4p.", "The remaining notes are on the crystal's structure and ground state.", "r²SCAN+rVV10 puts Cu's and Ag's filled d levels too high, so such a compound's gap is typically 1 to 2 eV too narrow, and can close."], "values": {"filled_shells": {"Ag 4d": {"electrons_per_atom": 9.9, "centre_eV": -2.64, "lower_mark_eV": -3.9, "upper_mark_eV": -1.6}, "As 4s": {"electrons_per_atom": 0.6, "centre_eV": -11.63, "lower_mark_eV": -11.7, "upper_mark_eV": -11.5}, "As 4p": {"electrons_per_atom": 0.9, "centre_eV": -7.87, "lower_mark_eV": -8.0, "upper_mark_eV": -7.1}, "Se 4p": {"electrons_per_atom": 3.7, "centre_eV": -3.18, "lower_mark_eV": -5.6, "upper_mark_eV": -0.6}, "F 2p": {"electrons_per_atom": 5.5, "centre_eV": -5.08, "lower_mark_eV": -8.0, "upper_mark_eV": -3.6}}, "shares_within_0.3_eV_of_the_valence_band_top_percent": {"Se 4p": 72, "Ag 4d": 21, "F 2p": 2, "the rest": 4}, "shares_within_0.3_eV_of_the_conduction_band_bottom_percent": {"Se 4p": 79, "F 2p": 3, "As 4s": 2, "Ag 4d": 1, "the rest": 15}, "shares_of_the_highest_filled_state_percent": {"Se 4p": 80, "Ag 4d": 17, "F 2p": 1, "the rest": 1}, "shares_of_the_lowest_empty_state_percent": {"Se 4p": 74, "As 4s": 3, "F 2p": 3, "Ag 4d": 1, "the rest": 20}}, "structure": {"cell": {"a": 9.196, "b": 15.287, "c": 5.228, "beta": 92.59}, "sites": [["Ag", "2a", 0, 0, 0], ["Ag", "2d", 0, 0.5, 0.5], ["As", "4g", 0, 0.3244, 0], ["Se", "4i", 0.2249, 0, 0.6195], ["Se", "8j", 0.1099, 0.1184, 0.3949], ["F", "8j", 0.099, 0.3278, 0.2906], ["F", "8j", 0.1123, 0.2445, 0.8837], ["F", "8j", 0.1148, 0.4066, 0.887]], "relaxed_in": "r²SCAN+rVV10", "starting_structure": "a measured one from the Crystallography Open Database"}, "ground_state": {"method": "r²SCAN+rVV10", "program": "our DFT code", "energy_above_hull_meV_per_atom": 0, "magnetic_order": "none"}, "run_times": {"this_property": ["Our DFT code, r²SCAN+rVV10 single point with density of states (22 atoms, 80 k-points, 539-point k-mesh for the density of states): 42 s on 16 vCPUs (AMD EPYC)."]}}